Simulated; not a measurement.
{"step": "cyclo[CCCHCHCH]* → CCHCHCHC*", "face": "NiSi₂(111)", "about": "Part of a network of reactions for the thermal atomic layer deposition of NiSi2 on itself. The slab was cut from the crystal at rev-vdW-DF2's lattice (a = 5.437 Å), and is 10.9 Å thick, with its lowest 50% of atoms held and Si outermost. In rev-vdW-DF2 it had the lowest surface energy of 18 endings of 9 low-index faces that aren't polar, each in its smallest cell, at chemical potentials midway between those of the film's equilibria with its two neighbouring solids. In rev-vdW-DF2's tests of this slab with Cl, CO and an adatom, a finer k-mesh than the energies' moved an energy of adsorption by up to 0.02 eV (2.5%), a wider cell (where the site was the same) by 0.009 eV (1.1%), and more held layers by 0.01 eV (1.2%), where the percentages are of those energies' mean size.", "method": "Plane-wave PAW DFT in our DFT code. rev-vdW-DF2 made the structures and vibrations, from starts that learned potentials proposed, and r²SCAN+rVV10, optB88-vdW and RPBE are single points on those structures. optB88-vdW is close kin to rev-vdW-DF2, so their agreement shows little, and RPBE has no dispersion, so it binds large fragments too weakly. A star marks what is adsorbed. Each fragment is alone in its cell on a clean face, where a film that grows is crowded and rough. Energies are electronic, with no zero-point energy unless they say so. The slab is Ni36Si72, with its lowest 54 atoms held, in a cell of 1.15 nm² by 27.5 Å, with a dipole correction. Its k-mesh is 2×2 shifted for structures and 3×3 shifted for energies, which are extrapolated from a Gaussian smearing of 0.2 eV. Each energy had a search for lower electronic states. rev-vdW-DF2's also tested for a magnet, and the other methods have spin only where it found one. Wavenumbers are with the slab held still, so by the reduced mass the stretch of a bond to one of its atoms is too low, by up to about half where that atom is much the lighter. Reactants and products are each at their lowest found, and apart, from runs that aren't among those timed here. Atoms count as bonded within 1.22 times the sum of their covalent radii plus 0.1 Å, and hollows of different stacking aren't told apart.", "search": "The learned potential PET-MAD began 18 scans and 40 guesses with the bonds half made, and refined the lowest, which it also tried at 24 other places. Another learned potential climbed from 32 copies of the lowest tops. DFT tried 2 of the lowest paths, and a lower one may exist. Moves between sites and conformers are taken to be faster than the step. One calculator jumped between all these structures, which is the likely cause of any warning on its trajectory's energy.", "known_errors": ["Against 15 barriers of small molecules on Ru, Rh, Ir and NiAl, derived from measurements (three are those of functionals that match molecular beams, one of them RPBE), the mean absolute error was 0.41 eV (46% of the mean size) in rev-vdW-DF2, 0.50 (55%) in r²SCAN+rVV10, 0.35 (39%) in optB88-vdW and 0.16 (18%) in RPBE. On average rev-vdW-DF2 put the 7 from the gas 0.56 eV (77%) too low, the 5 splittings on the surface 0.29 eV (31%) too low and the 3 recombinations 0.28 eV (22%) too high. In rev-vdW-DF2, 29 differences between them of over 0.2 eV (0.87 on average) were 58% off, and 86% had the right sign. So rev-vdW-DF2 missed our pass mark (0.2 eV and 25%, with differences under 50% off and 85% right in sign). RPBE met it. Trends between faces are barely tested. No measured case had a halogen, a precursor or a large ligand, or was on Mo or a silicide.", "A random 162 steps were searched again on PET-MAD alone, about three times as hard and from another seed. In rev-vdW-DF2 its top was over 0.1 eV lower (about 14% of a typical barrier) in 24, and that much higher in 11. Only 10 of the lower ones were converged saddles that lead to the products, and those were at most 0.5 eV lower.", "As a test of the program alone, VASP made r²SCAN+rVV10 single points on the same structures for 1099 steps of smaller fragments without spin. Its barriers differed from our DFT code's by a mean 0.004 eV (0.6% of their mean size), and by at most 0.03."], "outcome": "The top is a saddle that was converged on DFT's forces, with a negative curvature along its mode. DFT relaxations from its two sides gave the structures before and after it. Those could stop at 0.05 eV/Å, so either may be a shelf and no true minimum.", "top_above_the_reactants_eV": {"r²SCAN+rVV10": 2.93, "optB88-vdW": 2.56, "RPBE": 2.55}, "reaction_energy_eV": {"rev-vdW-DF2": 1.21, "r²SCAN+rVV10": 1.43, "optB88-vdW": 1.07, "RPBE": 1.23, "range": "0.36 eV, 29% of their mean size (0.36 eV without RPBE)", "signs": "agree"}, "rates": {"about": "By transition-state theory, at kT/h over the highest in free energy of the top and the two sides, with no tunnelling, diffusion or count of equivalent paths. Where two fragments meet, a constant is per site, and is to be multiplied by both coverages. The adsorbate's atoms vibrate harmonically on a rigid slab, with imaginary modes and those under 50 cm⁻¹ raised to that, which understates the entropy of what is loosely bound.", "°C": [200, 300, 400], "forward": {"rev-vdW-DF2_zero_point_change_to_the_top_eV": -0.09, "rev-vdW-DF2_prefactor_over_the_top_at_300_°C_per_s": "3.9e+13", "log10_rate_constant_per_s": {"rev-vdW-DF2": [-13.5, -8.7, -5.3], "r²SCAN+rVV10": [-16.7, -11.4, -7.6], "optB88-vdW": [-12.8, -8.1, -4.8], "RPBE": [-12.7, -8.0, -4.8], "range": [4.0, 3.4, 2.8], "range_without_RPBE": [3.9, 3.3, 2.8]}}, "backward": {"rev-vdW-DF2_zero_point_change_to_the_top_eV": -0.06, "rev-vdW-DF2_prefactor_over_the_top_at_300_°C_per_s": "2.3e+13", "log10_rate_constant_per_s": {"rev-vdW-DF2": [-1.2, 1.4, 3.2], "r²SCAN+rVV10": [-2.0, 0.7, 2.7], "optB88-vdW": [-1.9, 0.8, 2.8], "RPBE": [-0.2, 2.2, 4.0], "range": [1.8, 1.5, 1.3], "range_without_RPBE": [0.8, 0.7, 0.5]}}}, "in_rev-vdW-DF2": {"apart": {"cyclo[CCCHCHCH]*": "C to 1 Ni and 1 Si; C to 1 Si (×2)", "CCHCHCHC*": "C to 1 Ni and 1 Si; C to 1 Ni and 2 Si"}, "along_the_path": {"before": {"parting_C1–C2_Å": 1.46, "bonded": "C to 1 Ni and 1 Si; C to 1 Si (×2)"}, "top": {"eV_against_the_top_on_the_structures_mesh": 0.0, "parting_C1–C2_Å": 2.4, "bonded": "C to 1 Ni and 1 Si (×2)"}, "after": {"eV_against_the_top_on_the_structures_mesh": -1.01, "parting_C1–C2_Å": 3.09, "bonded": "C to 1 Ni and 2 Si (×2)"}}, "at_the_top": {"bonds_to_the_slab_Å": {"C1–Si(s)": [1.85], "C1–Ni(s)": [1.97], "C2–Si(s)": [1.85], "C2–Ni(s)": [1.97]}, "own_bonds_Å": {"C2–C3": 1.38, "C3–H4": 1.1, "C3–C5": 1.41, "C5–H6": 1.09, "C1–C7": 1.38, "C5–C7": 1.41, "C7–H8": 1.1}, "bader_charge_e": -1.68, "bader_charges_e": {"C1": -0.91, "C2": -0.91, "C3": 0.01, "H4": 0.05, "C5": -0.01, "H6": 0.03, "C7": 0.01, "H8": 0.05}, "work_function_eV": {"clean": 4.74, "with_it": 4.45}, "d_band_centre_of_the_bonded_atoms_when_clean_eV": -2.67, "largest_move_of_a_slab_atom_Å": 0.27, "wavenumbers_cm-1": "196i 82 91 179 262 376 433 440 508 571 692 796 820 884 1025 1103 1184 1234 1306 1424 1455 3036 3037 3097", "structure_Å": "C1 0.00 0.00 1.17; C2 -1.20 -2.08 1.17; C3 -0.91 -2.25 2.51; H4 -1.25 -3.15 3.03; C5 -0.18 -1.29 3.21; H6 0.01 -1.39 4.28; C7 0.30 -0.17 2.50; H8 0.91 0.58 3.03; Ni(s) 0.64 0.43 -0.65; Si(s) -1.45 -0.55 0.16; Ni(s) -1.25 -2.85 -0.65"}}, "notes_on_the_results": {"doubts": ["CCHCHCHC* moves an atom of the slab by 0.81 Å, so it doesn't simply lie on the face as that was cut."]}, "run_times": ["a search for a fragment's poses with the learned potential PET-MAD (116 atoms): 800 s on 16 vCPUs (AMD EPYC).", "a search for a step's saddles with the learned potential PET-MAD (116 atoms): 1,267 s on 16 vCPUs (AMD EPYC).", "rev-vdW-DF2 search for a saddle and its ends in our DFT code, with the learned potential PET-MAD choosing the steps, 2 runs (116 atoms): 147 to 2,521 s each on 16 vCPUs (AMD EPYC).", "rev-vdW-DF2 relaxation of a slab in our DFT code (108 atoms): 33 s on 16 vCPUs (AMD EPYC).", "rev-vdW-DF2 single point on a slab in our DFT code, with a search for lower electronic states, 3 runs (108 to 116 atoms): 26 to 550 s each on 16 vCPUs (AMD EPYC, Intel Xeon).", "r²SCAN+rVV10 single point on a slab in our DFT code, with a search for lower electronic states, 2 runs (108 to 116 atoms): 128 to 186 s each on 16 vCPUs (AMD EPYC).", "optB88-vdW single point on a slab in our DFT code, with a search for lower electronic states, 2 runs (108 to 116 atoms): 47 to 49 s each on 16 vCPUs (AMD EPYC).", "RPBE single point on a slab in our DFT code, with a search for lower electronic states, 2 runs (108 to 116 atoms): 45 to 78 s each on 16 vCPUs (AMD EPYC, Intel Xeon).", "searches for saddles and their ends with a learned potential, and not DFT (116 atoms): 31 s on one shared H100.", "rev-vdW-DF2 force constants of an adsorbate by finite differences in our DFT code, 2 runs (116 atoms): 394 to 547 s each on 16 vCPUs (AMD EPYC)."]}